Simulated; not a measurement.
{"material": "amorphous SiO₂/largely crystalline HfO₂ with an oxide layer of 75% Y and 25% Mo", "family": "dipole layers between amorphous silica and largely crystalline hafnia", "design": {"dopant": "Y", "codopant": "Mo", "share": 25}, "added_cations_1e14_per_cm2": {"Mo": 1.81, "Y": 5.44}, "method": "Learned potentials made this structure. NEP89 quenched the two films, and PET-MAD relaxed them, and then, with every mass set to 25 u, melted the middle of the stack at 5000 K, held it at 3200 K for 4.5 ps, cooled it to 1400 K in 9 ps and then to 100 K, and relaxed it. r²SCAN at 500 eV (PAW, Γ point, dipole correction) then relaxed it for up to 12 steps, towards 0.12 eV/Å. Atoms tagged 0 stayed where the potentials put them, and those tagged 2 moved as one body. The undoped stacks' and crystalline oxides' values were calculated beforehand in the DFT code, with the same PAW files. A threshold shift is the vacuum step of a blank, which is the same stack with a layer of HfO₂, less this stack's.", "check_against_measurements": "This method missed its check: for six elements, differences between mean shifts were 0.32 V off, where 0.25 was allowed and predicting no change gives 0.44. That supports a large change's direction, and not its size. The other quantities are unchecked. No measured shift was compared for Mo. Measured with Y alone, in other stacks: −0.14 V for 0.1 nm of its oxide, and −0.22 V for 0.7 nm (Zheng et al., IEEE Transactions on Electron Devices, 2022).", "limits": "There is no silicon channel, gate metal or fixed charge, and the layer was put at the interface by hand. The potentials have no explicit long-range electrostatics. PET-MAD's energies favour large dipoles more than r²SCAN's do, so it probably exaggerates differences between layers. The slab's free faces can set its gap. The melt's height is fixed by an assumed volume for each oxide, which the added thickness mostly repeats.", "note": "This is one small glass. Its step scatters from glass to glass by 0.6 to 1.2 V, depending on the layer, so only the mean of many is a prediction. A state's shares are as the DFT code divides it among the atoms, and another division would give other shares.", "zero_of_the_shifts": "The blank only adds HfO₂ to HfO₂, which should shift nothing, yet its vacuum step lies 0.26 ± 0.05 V from that of the stack with no layer, for an unknown cause. So the zero of these shifts is unsure by about that much, and those from the blank were mostly more negative than the measured ones.", "threshold_shift_of_all_cells_V": {"mean": -0.419, "standard_error": 0.08, "cells": 128, "mean_from_the_stack_with_no_layer": -0.154}, "r2SCAN": {"vacuum_step_hafnia_less_silica_eV": -0.441, "slab_gap_eV": 2.119, "highest_filled_state_shares": {"O": 0.95, "Si": 0.0, "Hf": 0.05, "Y": 0.0, "Mo": 0.0}, "lowest_empty_state_shares": {"O": 0.39, "Si": 0.0, "Hf": 0.03, "Y": 0.02, "Mo": 0.56}, "threshold_shift_V": -0.661, "largest_force_left_eV_per_angstrom": 0.092, "dopants": {"Mo": {"effective_coordination_number": 4.54, "oxygen_bond_angstrom": 1.831, "share_of_its_oxygens_on_Si": 0.0, "share_of_its_oxygens_on_Hf": 0.67}, "Y": {"effective_coordination_number": 5.41, "oxygen_bond_angstrom": 2.277, "share_of_its_oxygens_on_Si": 0.33, "share_of_its_oxygens_on_Hf": 0.58}}, "Si_O_Si_bridges": 43, "oxygens_on_one_Si": 10, "O_O_bonds": 0}, "structure_from_the_learned_potentials": {"cell_angstrom": [10.5, 10.5, 29.0], "elements": "O Si O Si O O Si Si O Si O Si O O O O Si O O O O Si Si O O O Si O O O O O Si O O O O Si O O O O Si O O Si Si Si O O O Si O O Si O O O O O O Si Si O O O O O Si Si Si Si O O O O O Hf O Hf O Hf O O O O Hf O O O Hf O O O Hf Hf O O O O O Hf O O O Hf O O O O O Hf Hf Hf Hf Hf Hf O O Hf O O O O Hf Hf O Hf O O Hf O Hf O O O O Hf Hf Hf O O O O O O Y O O O Y O O O Y O Y O Y O O Mo O Y O Mo O", "tags": "11000111100000111010100001100110101010001001010000001100100111111111110012121112111122121221121111122122122212211212212221221212222211112212121111111111111111111111111", "positions_angstrom": [[2.094, 9.565, 12.672], [7.902, 2.647, 12.952], [5.775, 4.204, 5.34], [0.482, 7.724, 5.984], [7.397, 4.171, 7.35], [2.589, 3.689, 9.806], [6.888, 1.22, 10.503], [10.404, 6.013, 11.358], [7.153, 4.01, 12.403], [7.151, 4.893, 5.904], [1.87, 5.605, 8.219], [2.647, 4.184, 8.23], [4.549, 8.046, 6.242], [10.038, 4.964, 7.215], [6.877, 2.456, 9.431], [5.377, 6.359, 10.9], [5.81, 7.211, 9.624], [0.224, 9.252, 5.439], [7.369, 7.741, 9.638], [6.677, 8.81, 7.355], [7.98, 1.638, 11.69], [1.114, 0.074, 5.892], [10.056, 5.0, 5.584], [2.691, 8.866, 8.145], [0.391, 0.531, 7.26], [8.095, 5.115, 14.54], [9.458, 4.19, 14.759], [0.072, 7.45, 7.559], [1.223, 1.496, 5.111], [10.216, 6.022, 9.755], [0.615, 9.667, 10.469], [8.544, 4.627, 5.08], [3.33, 8.975, 9.576], [0.797, 4.043, 5.104], [9.067, 3.419, 16.098], [3.434, 2.932, 5.395], [7.104, 10.332, 9.677], [5.918, 7.465, 6.873], [4.088, 4.281, 7.494], [10.306, 6.548, 5.102], [6.587, 6.575, 13.126], [8.363, 1.619, 7.445], [0.286, 5.98, 8.24], [1.019, 1.945, 11.161], [2.669, 10.062, 5.945], [7.675, 5.43, 12.976], [9.507, 0.617, 8.068], [7.537, 9.067, 8.7], [5.611, 6.534, 8.165], [2.092, 7.518, 5.932], [8.942, 9.605, 8.172], [4.738, 3.371, 6.298], [10.141, 0.28, 12.495], [9.709, 1.112, 9.622], [7.131, 2.637, 7.835], [1.788, 3.089, 7.357], [0.957, 4.771, 11.684], [5.706, 2.26, 7.068], [6.842, 6.506, 5.936], [8.993, 5.858, 12.124], [5.574, 1.009, 11.392], [0.027, 0.629, 10.949], [5.141, 6.923, 12.444], [4.895, 8.56, 9.597], [3.628, 0.39, 18.067], [2.57, 7.939, 10.598], [2.647, 3.159, 12.562], [3.251, 10.432, 10.223], [1.422, 8.68, 11.485], [1.818, 3.368, 11.196], [1.808, 2.898, 5.72], [3.081, 8.616, 6.58], [10.448, 0.753, 15.186], [2.138, 8.919, 23.916], [5.396, 2.769, 19.87], [5.638, 8.917, 23.912], [7.615, 9.526, 14.722], [9.681, 9.166, 18.922], [9.446, 10.479, 20.291], [3.889, 2.52, 23.478], [9.087, 7.414, 19.675], [3.963, 1.297, 19.858], [2.456, 2.72, 20.074], [9.419, 3.168, 13.454], [3.891, 3.989, 22.088], [7.391, 3.988, 22.097], [0.404, 6.7, 16.392], [2.147, 6.476, 23.861], [8.615, 9.781, 17.398], [0.388, 3.992, 22.1], [7.388, 2.515, 23.483], [2.526, 6.292, 15.818], [0.769, 7.857, 18.283], [9.138, 6.475, 23.868], [2.002, 9.526, 17.161], [0.765, 1.517, 19.833], [2.188, 0.113, 20.314], [5.355, 10.277, 20.103], [2.568, 0.481, 15.831], [2.142, 3.668, 23.908], [7.392, 1.263, 21.897], [4.206, 10.223, 11.966], [3.897, 6.518, 21.902], [0.381, 1.266, 21.902], [7.373, 2.085, 17.768], [5.641, 5.107, 22.385], [0.386, 9.238, 22.103], [7.391, 6.516, 21.906], [1.465, 2.208, 17.632], [3.887, 9.237, 22.096], [9.136, 3.667, 23.916], [3.854, 4.372, 19.69], [7.406, 8.467, 16.378], [3.89, 7.769, 23.489], [0.243, 6.072, 19.62], [0.388, 7.771, 23.496], [9.138, 5.108, 22.392], [4.215, 5.857, 18.189], [5.64, 1.224, 23.848], [7.389, 7.768, 23.492], [3.887, 1.263, 21.897], [0.185, 5.365, 17.82], [7.391, 9.235, 22.098], [5.64, 6.473, 23.862], [7.568, 3.037, 19.458], [0.387, 2.52, 23.486], [7.219, 4.688, 18.329], [5.64, 10.351, 22.379], [0.391, 6.518, 21.911], [9.136, 8.919, 23.92], [2.137, 10.355, 22.385], [5.636, 3.666, 23.909], [5.1, 9.269, 18.385], [3.72, 3.353, 17.912], [5.616, 5.347, 20.32], [8.999, 5.003, 20.246], [2.137, 1.228, 23.853], [9.137, 10.355, 22.386], [7.32, 6.274, 19.683], [2.142, 5.108, 22.386], [9.086, 7.401, 15.994], [9.135, 1.225, 23.859], [2.092, 5.338, 20.182], [3.55, 8.285, 17.52], [2.391, 3.058, 15.221], [5.956, 9.938, 16.795], [6.707, 3.536, 16.289], [0.57, 0.053, 18.217], [7.112, 2.153, 14.295], [4.89, 2.081, 16.09], [5.742, 0.505, 14.865], [4.846, 4.875, 15.737], [3.908, 6.181, 13.124], [3.964, 0.708, 13.617], [9.787, 9.499, 14.313], [6.607, 7.828, 18.505], [1.74, 1.174, 13.779], [1.0, 8.596, 15.69], [9.546, 1.514, 17.07], [0.483, 7.421, 12.014], [9.534, 2.445, 19.234], [3.018, 2.19, 16.671], [0.264, 5.172, 14.802], [2.422, 4.91, 13.874], [5.596, 7.385, 15.983], [4.232, 6.338, 16.505], [5.059, 8.54, 12.51]]}, "structure_after_r2SCAN": {"cell_angstrom": [10.5, 10.5, 29.0], "elements": "O Si O Si O O Si Si O Si O Si O O O O Si O O O O Si Si O O O Si O O O O O Si O O O O Si O O O O Si O O Si Si Si O O O Si O O Si O O O O O O Si Si O O O O O Si Si Si Si O O O O O Hf O Hf O Hf O O O O Hf O O O Hf O O O Hf Hf O O O O O Hf O O O Hf O O O O O Hf Hf Hf Hf Hf Hf O O Hf O O O O Hf Hf O Hf O O Hf O Hf O O O O Hf Hf Hf O O O O O O Y O O O Y O O O Y O Y O Y O O Mo O Y O Mo O", "tags": "11000111100000111010100001100110101010001001010000001100100111111111110012121112111122121221121111122122122212211212212221221212222211112212121111111111111111111111111", "positions_angstrom": [[2.188, 9.558, 12.64], [8.086, 2.612, 12.902], [5.775, 4.204, 5.34], [0.482, 7.724, 5.984], [7.397, 4.171, 7.35], [2.652, 3.678, 9.784], [6.952, 1.225, 10.497], [10.498, 6.007, 11.348], [7.294, 3.968, 12.396], [7.151, 4.893, 5.904], [1.87, 5.605, 8.219], [2.647, 4.184, 8.23], [4.549, 8.046, 6.242], [10.038, 4.964, 7.215], [6.891, 2.463, 9.43], [5.44, 6.358, 10.899], [5.844, 7.205, 9.619], [0.224, 9.252, 5.439], [7.4, 7.735, 9.624], [6.677, 8.81, 7.355], [8.104, 1.624, 11.621], [1.114, 0.074, 5.892], [10.056, 5.0, 5.584], [2.691, 8.866, 8.145], [0.391, 0.531, 7.26], [8.285, 5.059, 14.524], [9.669, 4.148, 14.689], [0.072, 7.45, 7.559], [1.223, 1.496, 5.111], [10.234, 6.016, 9.753], [0.713, 9.677, 10.42], [8.544, 4.627, 5.08], [3.39, 9.01, 9.546], [0.797, 4.043, 5.104], [9.325, 3.342, 16.013], [3.434, 2.932, 5.395], [7.113, 10.339, 9.658], [5.918, 7.465, 6.873], [4.088, 4.281, 7.494], [10.306, 6.548, 5.102], [6.719, 6.518, 13.111], [8.363, 1.619, 7.445], [0.286, 5.98, 8.24], [1.052, 1.965, 11.092], [2.669, 10.062, 5.945], [7.814, 5.382, 12.978], [9.507, 0.617, 8.068], [7.537, 9.067, 8.7], [5.611, 6.534, 8.165], [2.092, 7.518, 5.932], [8.942, 9.605, 8.172], [4.738, 3.371, 6.298], [10.229, 0.246, 12.449], [9.741, 1.098, 9.607], [7.131, 2.637, 7.835], [1.788, 3.089, 7.357], [1.052, 4.771, 11.636], [5.706, 2.26, 7.068], [6.842, 6.506, 5.936], [9.106, 5.851, 12.125], [5.68, 0.997, 11.435], [0.095, 0.627, 10.918], [5.282, 6.912, 12.452], [4.948, 8.569, 9.581], [3.956, 0.329, 17.947], [2.672, 7.967, 10.588], [2.733, 3.115, 12.509], [3.347, 10.466, 10.192], [1.498, 8.693, 11.452], [1.874, 3.36, 11.171], [1.808, 2.898, 5.72], [3.081, 8.616, 6.58], [10.703, 0.713, 15.117], [2.506, 8.857, 23.779], [5.764, 2.704, 19.777], [6.006, 8.855, 23.775], [7.871, 9.444, 14.606], [9.989, 9.114, 18.78], [9.776, 10.393, 20.163], [4.257, 2.457, 23.342], [9.427, 7.358, 19.531], [4.336, 1.238, 19.734], [2.835, 2.662, 19.968], [9.605, 3.152, 13.361], [4.259, 3.927, 21.951], [7.758, 3.926, 21.96], [0.7, 6.65, 16.305], [2.515, 6.414, 23.724], [8.913, 9.724, 17.256], [0.756, 3.93, 21.963], [7.756, 2.453, 23.346], [2.776, 6.212, 15.774], [1.104, 7.8, 18.178], [9.506, 6.413, 23.731], [2.311, 9.447, 17.071], [1.143, 1.469, 19.702], [2.541, 0.046, 20.166], [5.703, 10.205, 19.967], [2.821, 0.422, 15.759], [2.51, 3.606, 23.771], [7.76, 1.2, 21.76], [4.311, 10.168, 11.932], [4.264, 6.455, 21.765], [0.749, 1.204, 21.765], [7.68, 2.008, 17.714], [6.009, 5.044, 22.248], [0.754, 9.175, 21.966], [7.759, 6.453, 21.769], [1.8, 2.165, 17.589], [4.255, 9.175, 21.959], [9.504, 3.604, 23.779], [4.218, 4.318, 19.579], [7.687, 8.387, 16.263], [4.258, 7.706, 23.352], [0.605, 6.035, 19.501], [0.756, 7.708, 23.359], [9.506, 5.045, 22.255], [4.586, 5.778, 18.058], [6.008, 1.161, 23.711], [7.756, 7.705, 23.356], [4.255, 1.2, 21.76], [0.494, 5.304, 17.714], [7.758, 9.172, 21.961], [6.008, 6.411, 23.725], [7.916, 2.98, 19.388], [0.755, 2.457, 23.349], [7.569, 4.618, 18.216], [6.007, 10.289, 22.242], [0.758, 6.456, 21.774], [9.504, 8.856, 23.783], [2.505, 10.292, 22.248], [6.004, 3.603, 23.772], [5.415, 9.179, 18.271], [4.11, 3.277, 17.809], [5.99, 5.278, 20.188], [9.363, 4.952, 20.114], [2.504, 1.165, 23.716], [9.505, 10.293, 22.249], [7.686, 6.21, 19.548], [2.509, 5.046, 22.249], [9.386, 7.356, 15.882], [9.502, 1.162, 23.722], [2.454, 5.282, 20.038], [3.869, 8.206, 17.391], [2.673, 2.988, 15.178], [6.241, 9.857, 16.672], [6.944, 3.44, 16.257], [0.878, -0.001, 18.087], [7.354, 2.076, 14.249], [5.179, 1.966, 15.975], [6.001, 0.398, 14.73], [5.092, 4.797, 15.591], [4.045, 6.202, 13.144], [4.126, 0.645, 13.572], [10.042, 9.436, 14.262], [6.937, 7.762, 18.36], [1.939, 1.173, 13.775], [1.298, 8.542, 15.6], [9.817, 1.448, 17.003], [0.572, 7.428, 11.972], [9.864, 2.358, 19.158], [3.337, 2.096, 16.614], [0.484, 5.118, 14.712], [2.65, 4.826, 13.883], [5.888, 7.305, 15.845], [4.523, 6.264, 16.382], [5.231, 8.531, 12.524]]}, "run_times": ["melt and quench of 2 cells with the learned potential PET-MAD, 64 runs (167 atoms): 3,238 to 5,527 s each on 4 vCPUs (AMD EPYC, Intel Xeon).", "r²SCAN relaxation, 128 runs (167 atoms): 131 to 953 s each on 16 vCPUs (AMD EPYC, Intel Xeon).", "HSE06 single point, 4 runs (167 atoms): 482 to 805 s each on 16 vCPUs (AMD EPYC, Intel Xeon)."]}